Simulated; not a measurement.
{"formula": "RbKCoO3", "space_group": "P2_1/m", "property": "relaxed structure and formation energy", "method": {"name": "r²SCAN+U (U = 2.3 eV on Co)", "program": "dft", "known_error": "On oxides and halides with a U in our tests, it missed measured formation enthalpies by 0.03 eV per atom and volumes by 1% on average. Its competing phases and elements may have used any of our builds. Put on one zero, their energies agreed within 0.13 meV per atom in nine of ten, but about one magnetic run in fifty ended in another state."}, "notes": ["A learned potential took the relaxation's first steps, and DFT finished it. No distortion of lower symmetry was looked for, except any that an order of spins or orbitals brings, so the crystal may be unstable against one.", "The hull is built from a list of measured and predicted phases of these elements, in the same method. Most of those were relaxed by a learned potential and then loosely by DFT, which in a few left the potential's cell as it was.", "The energies of the metals with a U, and of O₂, F₂ and Cl₂, each have a shift that is fitted to measured formation enthalpies.", "A label such as O1 counts that element's sites, in the structure's order.", "The formation energy is relative to bcc Rb, bcc K, Co's fitted energy and O₂'s fitted energy.", "Our list of phases has no other structure of this formula, so none was compared.", "In our tests on oxides, the gap in r²SCAN with a U missed measured ones by 0.5 eV on average, and was about as often too wide as too narrow.", "r²SCAN+U can choose the wrong magnetic order, or give one to a crystal that really has none."], "caution": "Some of these results are doubtful; see the notes after them.", "values": {"formation_energy_eV_per_atom": -1.374, "energy_above_hull_meV_per_atom": 39, "band_gap_eV": 0.99, "gap_is_direct": false, "least_direct_gap_eV": 1.02, "density_g_per_cm3": 4.07, "volume_Å3_per_atom": 15.75, "magnetic_order": "antiferromagnetic", "kind_of_order_is_decided_in_this_method": true, "net_moment_μB_per_formula_unit": 0.0, "dimensions_of_bonding": 3, "is_polar": false, "nearest_neighbours_Å": {"Co–O": 1.78, "K–O": 2.68, "Rb–O": 2.88}, "neighbours": {"Rb": "8 O (7 at 2.88 to 3.01 and 1 at 3.38 Å) and 1 K at 3.22 Å [2 more O at 3.92 Å]", "K": "7 O (5 at 2.68 to 2.77 and 2 at 3.24 Å) and 1 Rb at 3.22 Å [1 more O at 3.80 Å]", "Co": "5 O (1 at 1.78 and 4 at 1.88 Å) [CoO₅ square pyramid]", "O1": "1 Co at 1.78 Å, 3 K (1 at 2.77 and 2 at 3.24 Å) and 4 Rb (1 at 2.91, 2 at 3.01 and 1 at 3.38 Å)", "O2": "2 Co at 1.88 Å (100° apart), 2 K at 2.68 and 2.72 Å and 2 Rb at 2.88 and 2.94 Å"}, "shortest_distances_of_other_pairs_Å": {"Co–Co": 2.87, "K–Co": 3.36, "Rb–Co": 3.43, "Rb–Rb": 3.47, "K–K": 3.5}, "lowest_mixture_of_other_formulas": [{"formula": "K2CoO3", "space_group": "Cmce", "share_of_atoms": 0.5, "formation_energy_eV_per_atom": -1.427, "structure_is_from": "Alexandria"}, {"formula": "Rb2CoO3", "space_group": "Cmce", "share_of_atoms": 0.5, "formation_energy_eV_per_atom": -1.4, "structure_is_from": "Alexandria"}], "energy_above_that_mixture_meV_per_atom": 39}, "structure": {"cell": {"a": 6.035, "b": 5.337, "c": 6.212, "beta": 109.13}, "sites": [["Rb", "2e", 0.1857, 0.25, 0.0046], ["K", "2e", 0.5123, 0.25, 0.6858], ["Co", "2e", 0.9295, 0.25, 0.4219], ["O", "2e", 0.6967, 0.25, 0.1562], ["O", "4f", 0.1393, 0.0004, 0.3978]], "relaxed_in": "r²SCAN+U (U = 2.3 eV on Co)", "before_relaxation": {"source": "a calculated one from the Alexandria database", "space_group": "P2_1/m", "cell": {"a": 6.135, "b": 5.402, "c": 6.299, "beta": 109.27}, "sites": [["Rb", "2e", 0.1858, 0.25, 0.003], ["K", "2e", 0.513, 0.25, 0.6835], ["Co", "2e", 0.9292, 0.25, 0.4205], ["O", "2e", 0.6998, 0.25, 0.1556], ["O", "4f", 0.1391, 0.0004, 0.3998]]}}, "notes_on_the_results": {"notes": ["Through its 5 O, Co shares edges with 2 Co. That count leaves out Rb and K.", "Occupations of the d shells' natural orbitals, out of 1 for each spin, with U = 2.3 eV on Co: Co, majority 1.00 × 2, 0.99 × 2, 0.65 and minority 1.00, 0.43, 0.34, 0.33, 0.31.", "The electrons with a U may settle in several states, and this is the lowest that a search found in this cell.", "The band gap is indirect, from a point near k = (0.23, 0.5, 0.42) to the zone-boundary point k = (0.5, 0.5, 0). The least direct gap lies at the zone-boundary point k = (0, 0.5, 0.5). Here k is in the reciprocal axes of the conventional cell."]}, "run_times": {"relaxation_and_ground_state": ["The learned potential PET-OMat, first guess at the structure, which DFT may not use (12 atoms): 9 s on 4 vCPUs (AMD EPYC).", "r²SCAN+U single point, 10 runs (12 atoms): from 14 s (96 k-points, light settings) to 39 s (96 k-points, spin-polarised, light settings) on 4 vCPUs (Intel Xeon), summing to 3.8 min.", "r²SCAN+U single point, 13 runs (spin-polarised): from 7 s (24 atoms, 48 k-points, light settings) to 23 s (12 atoms, 216 k-points) on 16 vCPUs, summing to 3.3 min.", "r²SCAN+U search for the lowest filling of the orbitals, 2 runs (12 atoms, 18 k-points, spin-polarised, light settings): 20 s to 5.6 min each on 4 vCPUs (Intel Xeon).", "r²SCAN+U relaxation, 2 runs (12 atoms, 96 k-points, spin-polarised, 5 steps): 16 to 27 s each on 16 vCPUs (Intel Xeon).", "r²SCAN+U single point with band energies, 2 runs (12 atoms, 216 k-points, spin-polarised): 38 s (bands at 214 k-points) and 57 s (bands at 68 k-points) on 16 vCPUs (Intel Xeon).", "Together these used 2.1 vCPU-hours."]}}